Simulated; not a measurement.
{"formula": "K2PdSe2", "space_group": "Immm", "property": "surface energy and band edges", "of": {"face": "(0 1 1)", "termination": "K, with Se at 0.47 Å beneath it as cut"}, "method": {"name": "r²SCAN+rVV10 on a slab, with HSE06 for the band edges that are marked so", "program": "dft", "known_error": "In our tests on ten faces, ionisation energies were on average 0.4 eV off in HSE06 and 0.8 in r²SCAN, and up to 1.1 and 1.7 too low (MgO), and seven faces' affinities 0.3 and 0.4 eV off on average, and up to 0.9 and 1.2; the surface energy is untested."}, "notes": ["The cut breaks 17.7 K–Se (3.35 Å) bonds per nm², for the two new faces together.", "The slab is bare and stoichiometric. A learned potential (PET-OMat) chose its cut and starting positions, from which r²SCAN+rVV10 relaxed it, with its middle held. A reconstruction may have been missed."], "caution": "The crystal's structure or ground state is in some doubt; see the notes after the results.", "structure": {"cell": {"a": 3.752, "b": 7.364, "c": 9.572}, "sites": [["K", "4i", 0, 0, 0.3033], ["Pd", "2b", 0, 0.5, 0.5], ["Se", "4g", 0, 0.2227, 0]], "relaxed_in": "r²SCAN+rVV10", "starting_structure": "a calculated one from the Materials Project", "slab": {"atoms": 20, "thickness_A": 23.3, "surface_cell": {"a": 3.75, "b": 6.32, "gamma": 72.7}}}, "values": {"surface_energy_J_per_m2": 0.37, "ionisation_energy_eV": 3.66, "electron_affinity_eV": 2.63, "ionisation_energy_hse06_eV": 4.0, "electron_affinity_hse06_eV": 2.35, "gap_at_face_eV": 1.03, "tensile_surface_stress_averaged_over_directions_N_per_m": 0.4, "outer_atoms_move_out_from_slab_middle_A": {"K": -0.13}}, "ground_state": {"method": "r²SCAN+rVV10", "program": "dft", "energy_above_hull_meV_per_atom": 0, "magnetic_order": "none"}, "notes_on_the_results": {"notes": ["The remaining notes are on the crystal's structure and ground state.", "Learned potentials relaxed some other structures of this formula and put them higher, and DFT didn't calculate them, so one may still be lower.", "At its size, the gap in r²SCAN+rVV10 is typically 20 to 40% too narrow, by our tests, and can be under half the real one."]}, "run_times": {"this_property": ["The learned potential PET-OMat, first guess at the structure, which DFT may not use (5 atoms): 13 s on 4 vCPUs (Intel Xeon).", "The learned potential PET-OMat, screening and relaxations of candidate slabs, 3 runs (at most 128 atoms): from 25 s (1 face) to 88 s (13 faces) on 16 vCPUs (AMD EPYC), summing to 2.4 min.", "r²SCAN+rVV10 relaxation in a fixed cell, 6 runs (cell with vacuum): from 11 s (15 atoms, 15 k-points, 4 steps) to 33 s (30 atoms, 18 k-points, 5 steps) on 16 vCPUs (AMD EPYC), summing to 97 s.", "r²SCAN+rVV10 single point, 4 runs (cell with vacuum): from 12 s (15 atoms, 36 k-points) to 27 s (30 atoms, 24 k-points) on 16 vCPUs (AMD EPYC), summing to 65 s.", "r²SCAN+rVV10 single point, 8 runs: from 6 s (5 atoms, 108 k-points) to 37 s (25 atoms, 18 k-points, cell with vacuum) on 4 vCPUs (AMD EPYC), summing to 2.5 min.", "r²SCAN+rVV10 single point with band energies, 3 runs (cell with vacuum): from 24 s (25 atoms, 18 k-points, bands at 26 k-points) to 33 s (30 atoms, 24 k-points, bands at 21 k-points) on 16 vCPUs (AMD EPYC), summing to 83 s.", "r²SCAN+rVV10 single point with band energies, 2 runs (5 atoms, bands at 1 k-point): 7 s (81 k-points) and 8 s (135 k-points) on 4 vCPUs (AMD EPYC).", "HSE06 single point with band energies (5 atoms, 135 k-points, bands at 7 k-points): 18 s on 16 vCPUs (AMD EPYC).", "HSE06 single point, 3 runs (cell with vacuum): from 23 s (15 atoms, 8 k-points) to 64 s (20 atoms, 10 k-points) on 16 vCPUs (AMD EPYC), summing to 2.0 min.", "Together these used 2.5 vCPU-hours.", "These runs were for 3 cuts of its faces together."]}}